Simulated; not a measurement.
{"title": "Surface group's replacement, on hydroxylated wurtzite ZnO(0001), with 5.6 bridging OH per nm²: N₂H₄ replaces a surface OH with NHNH₂, releasing H₂O", "sort": "surface group's replacement", "process": "Steps of this sort occur in a surface's treatment before or during atomic layer deposition. These molecules and this surface are one of many combinations that were calculated for comparison, and need not be a working process.", "equation": "OH* + N₂H₄ → NHNH₂* + H₂O", "notation": "A star marks what is bound to the surface.", "surface": "hydroxylated wurtzite ZnO(0001), with 5.6 bridging OH per nm²", "molecules": ["N₂H₄, hydrazine", "H₂O, water"], "series": [{"series": "on several surfaces: N₂H₄ replaces a surface OH with NHNH₂, releasing H₂O", "what_changes": "the surface", "here": "hydroxylated wurtzite ZnO(0001), with 5.6 bridging OH per nm²"}, {"series": "on hydroxylated wurtzite ZnO(0001), with 5.6 bridging OH per nm²: HY replaces a surface OH with Y, releasing H₂O", "what_changes": "the molecule HY", "here": "N₂H₄"}], "method": {"slab": "The slab was cut from the bulk crystal, with 4 bilayers, of which the lowest 2 are held. It has one OH for every two top Zn, at places that were sought with the learned potential PET-MAD and ranked in r²SCAN+rVV10. Its back has H on half of the O, which fills its bands. The cell has r²SCAN+rVV10's own lattice constants. The slab is undoped, so the field of the crystal's spontaneous polarisation isn't screened by carriers. For this record DFT relaxed all but the 54 held atoms of the slab's 114 (Zn₄₈H₁₂O₅₄), in a periodic cell of 11.17 by 11.17 Å at 120° (1.08 nm²) that is 25 Å high.", "dft": "Plane-wave PAW DFT in our DFT code, with a cutoff of 540 eV (around which the plane waves fade out), the Γ point alone, Gaussian smearing of 0.01 eV and a dipole correction. Each gas is one molecule in a box, at the same cutoff. Structures were converged on r²SCAN+rVV10's own forces, to 0.03 eV/Å unless a doubt says otherwise, by our optimiser, in which a learned potential only chooses the next point. Each energy is then a single point with a search for lower electronic states, magnetic ones included. The values in HSE06-D3(BJ), rev-vdW-DF2, RPBE and ωB97M-V are such single points on r²SCAN+rVV10's structures, and not those methods' own minima or saddles. RPBE has no dispersion term, so can put a state that dispersion binds, as it does a large adsorbed molecule, far too high.", "search": "Paths were searched with the potential PET-MAD (PET-MAD-S 1.6, learned from r²SCAN without spin), with D3(BJ) added. From 6 choices of reacting atoms it relaxed 235 poses with the bonds half made, tried to climb from 33 of them to saddles, and drove the bonds from 20 other starts, and found 16 paths, repeats included. The choices were of these sorts: in place of an OH bonded to three Zn, with the molecule's hydrogen going straight to the OH; in place of an OH bonded to three Zn, with the molecule's proton passed on by an OH bonded to three Zn. A second learned potential made 154 further searches for saddles and relaxed 200 poses of the adsorbed gas. 6 of the lowest paths were then tried in DFT. The record gives one that runs downhill from the gas if there is one, and otherwise the lowest, preferring those without side reactions. Each saddle has a negative curvature in DFT, and was followed down on both sides. A lower path, or another reaction altogether, may exist. Any barrier between the gas and the path's start wasn't searched for in DFT.", "zero_point_terms": "They are harmonic, from the vibrations of 17 atoms at and around the reacting bonds, with all the others held. Each is for r²SCAN+rVV10's own states, and needn't suit a method whose value is between others. None is given for a value whose free molecule isn't wholly among those atoms.", "warnings": "The optimiser's points go through the program's interface for dynamics, which can warn of a trajectory's energy whenever the search jumps to an unrelated structure. A real change of electronic state at a given structure shows against its single point, and is then listed as a doubt."}, "known_errors": ["This sort of step hasn't been checked against measurements. Where 17 of our saddles' energies from the gas were set against experiments, mostly for small molecules on silicon and metals, r²SCAN+rVV10 was off by 0.38 eV on average (70% of their mean size), and too low in 16. On the same structures the error was 0.30 eV (55%) in rev-vdW-DF2, 0.28 eV (51%) in RPBE.", "In 97 random steps of this kind, searched with one potential, a second search with twice the tries found a path more than 0.1 eV lower, or one with no barrier, in 16, where barriers averaged 0.9 eV. Three slower ones hadn't ended, and neither search can find a mechanism that wasn't among its routes.", "On our structures, mostly of non-metals, VASP's single points repeated 133 of r²SCAN+rVV10's barriers to 0.008 eV on average (1% of their mean size), and 159 reaction energies to 0.012 eV (1%). A finer k-mesh moved such values by under 0.01 eV on average (under 1%), and by 0.17 eV at most.", "Energies are electronic ones, extrapolated to no smearing, with no zero-point, thermal or entropy terms and no spin–orbit coupling. They hold for this slab and coverage, and the slab's size wasn't varied for this case."], "doubts": ["Some of these results are doubtful; see the notes after them."], "reacting_bonds": {"site_and_mechanism": "in place of an OH bonded to three Zn, with the molecule's hydrogen going straight to the OH", "bonds_to_form": ["H117–O106", "Zn94–N115"], "bonds_to_break": ["N115–H117"], "bonds_free_to_break_or_stay": ["Zn92–O106", "Zn94–O106", "Zn102–O106"]}, "outcome": "One saddle was found on the path. The path's largest rise is from the adsorbed complex to the products apart.", "values": [{"quantity": "barrier"}, {"quantity": "saddle's energy from the gas"}, {"quantity": "reverse barrier"}, {"quantity": "largest rise"}, {"quantity": "adsorption energy", "definition": "The energy of the adsorbed complex less that of the reactants apart. It's negative where the gas binds. The value includes a change of the surface's own, in which Zn99–O105 parted. Places near the reacting sites were searched, and DFT also began from the lowest pose of a separate search over the whole face.", "eV": {"r²SCAN+rVV10": -1.67, "HSE06-D3(BJ)": -1.67, "rev-vdW-DF2": -1.56, "RPBE": -0.89, "ωB97M-V": -1.55}, "agreement": "The slab's 4 methods with dispersion agree on the sign, and span 0.12 eV, or 7% of r²SCAN+rVV10's value. RPBE, without dispersion, has the same sign as r²SCAN+rVV10."}, {"quantity": "reaction energy"}, {"quantity": "reaction energy to the lowest product found"}, {"quantity": "reaction energy before anything leaves"}, {"quantity": "desorption energy of what leaves"}], "notes": ["The first path began above the adsorbed complex, and had its top at -1.31 eV from the reactants apart in r²SCAN+rVV10. So the potential also drove the step's bonds from that complex, and DFT tried the lowest of those paths. This record gives the second path. The first's last energy is -0.19 eV."], "states": {"about": "All of these are r²SCAN+rVV10's, unless a key names another method. An atom's number is its place in the cell, and a bonded neighbour is any atom within about 1.3 times the sum of the covalent radii, which at a saddle can be a mere contact. Energies count from the surface before the step, with any arriving gas far away. An imaginary wavenumber is from DFT's curvature along a direction that the optimiser's model gave, so its size is a lower limit. Stiff vibrations are the harmonic ones above 1300 cm⁻¹, of the atoms around the reacting bonds alone. A slab's gap and edges are those of the whole thin slab at its k-points, surface states and underside included, so they aren't the material's own. Where a molecule has no bound empty level, its LUMO is a state of its box. The dipole is the whole cell's, and is positive where its positive end is on top.", "in_order": [{"state": "the surface before the step", "is": "a minimum", "lengths_Å": {"Zn92–O106": 2.2, "Zn94–O106": 2.21, "Zn102–O106": 2.09}, "stiff_vibrations_per_cm": [3834], "bonded_neighbours_Å": {"Zn92": "O85 1.98, O83 2.05, O80 2.06, O106 2.20, O103 2.20", "Zn94": "O90 1.98, O80 2.05, O82 2.05, O105 2.20, O106 2.21", "Zn102": "O85 1.94, O90 1.94, O84 1.95, O106 2.09", "O106": "H112 0.96, Zn102 2.09, Zn92 2.20, Zn94 2.21"}, "bader_charges_e": {"Zn92": 1.34, "Zn94": 1.34, "Zn102": 1.29, "O106": -1.25}, "gap_eV": {"r²SCAN+rVV10": 1.57, "HSE06-D3(BJ)": 2.86}, "band_edges_from_the_vacuum_eV": {"r²SCAN+rVV10": {"highest_filled": -4.23, "lowest_empty": -2.67}, "HSE06-D3(BJ)": {"highest_filled": -4.99, "lowest_empty": -2.13}}, "dipole_e_Å": 0.35}, {"state": "the arriving gas", "is": "a molecule of N₂H₄", "lengths_Å": {"N115–H117": 1.02}, "stiff_vibrations_per_cm": [1328, 1676, 3446, 3549], "bonded_neighbours_Å": {"N115": "H118 1.01, H117 1.02, N116 1.43", "H117": "N115 1.02"}, "bader_charges_e": {"N115": -0.69, "H117": 0.33}, "homo_lumo_gap_eV": {"r²SCAN+rVV10": 5.77, "HSE06-D3(BJ)": 6.32}}, {"state": "the adsorbed complex", "is": "a minimum off the path, the lowest that was found with the gas whole, which may lie at another site", "energy_eV": -1.67, "lengths_Å": {"N115–H117": 1.02, "N116–Zn94": 2.13, "N115–Zn99": 2.16}, "stiff_vibrations_per_cm": [1462, 1659, 2751, 3454, 3816], "bonded_neighbours_Å": {"Zn94": "O82 1.94, O90 1.95, O80 1.97, N116 2.13", "Zn99": "O87 1.94, O81 1.94, O90 1.94, N115 2.16", "N115": "H117 1.02, H118 1.06, N116 1.46, Zn99 2.16", "N116": "H120 1.02, H119 1.03, N115 1.46, Zn94 2.13", "H117": "N115 1.02"}, "bader_charges_e": {"Zn94": 1.27, "Zn99": 1.27, "N115": -0.8, "N116": -0.79, "H117": 0.36, "sum over the atoms from the gas": 0.12}, "gap_eV": {"r²SCAN+rVV10": 1.63, "HSE06-D3(BJ)": 2.93}, "dipole_e_Å": 0.2}, {"state": "the path's start", "is": "a minimum", "energy_eV": -1.52, "lengths_Å": {"H117–O106": 1.53, "Zn94–N115": 2.1, "N115–H117": 1.09, "Zn92–O106": 3.54, "Zn94–O106": 3.56, "Zn102–O106": 1.94}, "stiff_vibrations_per_cm": [1315, 1478, 1662, 2296, 3472, 3688], "bonded_neighbours_Å": {"Zn92": "O85 1.96, O80 2.00, O83 2.00, O103 2.06", "Zn94": "O82 1.93, O90 1.96, O80 1.99, N115 2.10", "Zn102": "O106 1.94, O84 1.96, O85 1.98, O90 1.98", "O106": "H112 0.97, Zn102 1.94", "N115": "H118 1.02, H117 1.09, N116 1.46, Zn94 2.10", "H117": "N115 1.09"}, "bader_charges_e": {"Zn92": 1.3, "Zn94": 1.27, "Zn102": 1.29, "O106": -1.27, "N115": -0.81, "H117": 0.53, "sum over the atoms from the gas": 0.13}, "gap_eV": {"r²SCAN+rVV10": 1.63, "HSE06-D3(BJ)": 2.93}, "dipole_e_Å": 0.16}, {"state": "the saddle", "is": "a saddle", "energy_eV": -1.45, "lengths_Å": {"H117–O106": 1.16, "Zn94–N115": 2.03, "N115–H117": 1.36, "Zn92–O106": 3.48, "Zn94–O106": 3.49, "Zn102–O106": 2.0}, "angles_deg": {"N115–H117–O106": 168, "Zn92–O106–H117": 84, "Zn94–O106–H117": 38, "Zn102–O106–H117": 102, "H117–N115–Zn94": 102, "O106–Zn94–N115": 45}, "imaginary_wavenumber_per_cm": 301, "stiff_vibrations_per_cm": [1365, 1438, 1737, 3453, 3513], "bonded_neighbours_Å": {"Zn92": "O85 1.96, O80 1.99, O83 2.00, O103 2.08", "Zn94": "O82 1.94, O90 1.99, O80 2.01, N115 2.03", "Zn102": "O84 1.94, O90 1.95, O85 1.96, O106 2.00", "O106": "H112 0.98, H117 1.16, Zn102 2.00", "N115": "H118 1.02, N116 1.46, Zn94 2.03", "H117": "O106 1.16"}, "bader_charges_e": {"Zn92": 1.3, "Zn94": 1.26, "Zn102": 1.3, "O106": -1.27, "N115": -0.82, "H117": 0.58}, "gap_eV": {"r²SCAN+rVV10": 1.63, "HSE06-D3(BJ)": 2.93}, "dipole_e_Å": 0.17}, {"state": "the path's end", "is": "a minimum", "energy_eV": -1.45, "lengths_Å": {"H117–O106": 1.07, "Zn94–N115": 2.01, "N115–H117": 1.52, "Zn92–O106": 3.46, "Zn94–O106": 3.51, "Zn102–O106": 2.03}, "stiff_vibrations_per_cm": [1413, 1686, 1924, 3391, 3455], "bonded_neighbours_Å": {"Zn92": "O85 1.96, O80 1.99, O83 1.99, O103 2.09", "Zn94": "O82 1.95, O90 2.00, O80 2.01, N115 2.01", "Zn102": "O84 1.93, O90 1.94, O85 1.95, O106 2.03", "O106": "H112 0.98, H117 1.07, Zn102 2.03", "N115": "H118 1.02, N116 1.47, Zn94 2.01", "H117": "O106 1.07"}, "bader_charges_e": {"Zn92": 1.3, "Zn94": 1.26, "Zn102": 1.3, "O106": -1.27, "N115": -0.82, "H117": 0.6}, "gap_eV": {"r²SCAN+rVV10": 1.63, "HSE06-D3(BJ)": 2.93}, "dipole_e_Å": 0.16}, {"state": "the surface after the step", "is": "a minimum", "lengths_Å": {"Zn94–N115": 2.13}, "stiff_vibrations_per_cm": [1373, 3429], "bonded_neighbours_Å": {"Zn92": "O85 1.97, O80 1.99, O83 2.00, O103 2.04", "Zn94": "O82 1.95, O90 1.97, O80 2.00, N115 2.13", "Zn102": "O85 1.95, O90 1.96, O84 1.97, N115 2.12", "N115": "H118 1.02, N116 1.47, Zn102 2.12, Zn94 2.13"}, "bader_charges_e": {"Zn92": 1.3, "Zn94": 1.26, "Zn102": 1.26, "N115": -0.83}, "gap_eV": {"r²SCAN+rVV10": 1.62, "HSE06-D3(BJ)": 2.92}, "band_edges_from_the_vacuum_eV": {"r²SCAN+rVV10": {"highest_filled": -4.39, "lowest_empty": -2.77}, "HSE06-D3(BJ)": {"highest_filled": -5.19, "lowest_empty": -2.28}}, "dipole_e_Å": 0.27}, {"state": "the leaving gas", "is": "a molecule of H₂O", "lengths_Å": {"H117–O106": 0.96}, "stiff_vibrations_per_cm": [1641, 3810, 3913], "bonded_neighbours_Å": {"O106": "H112 0.96, H117 0.96", "H117": "O106 0.96"}, "bader_charges_e": {"O106": -1.13, "H117": 0.57}, "homo_lumo_gap_eV": {"r²SCAN+rVV10": 7.22, "HSE06-D3(BJ)": 7.97}}]}, "structures": {"about": "Positions in Å of the reacting groups and the atoms that hold them, with the vacuum along +z. The slab is periodic in its plane, so two bonded atoms may be printed a cell apart. The minima and saddles are r²SCAN+rVV10's.", "the path's start": "O80 1.76 6.51 15.02; O82 1.74 3.22 14.74; O83 1.85 9.77 14.98; O84 -3.92 6.37 14.88; O85 -1.02 7.90 14.61; O90 -1.03 4.87 14.66; Zn92 0.73 8.18 15.43; Zn94 0.81 4.79 15.35; Zn99 -1.85 3.24 15.29; Zn102 -2.03 6.41 15.41; O103 -0.47 9.05 16.86; O106 -1.68 6.40 17.32; H112 -1.34 7.28 17.52; N115 0.04 4.46 17.27; N116 -0.94 3.38 17.26; H117 -0.57 5.35 17.41; H118 0.68 4.31 18.04; H119 -1.57 3.51 18.05; H120 -0.45 2.50 17.38", "the saddle": "O80 1.76 6.50 15.02; O82 1.73 3.22 14.77; O83 1.85 9.78 14.98; O84 -3.93 6.37 14.88; O85 -1.02 7.92 14.59; O90 -1.02 4.87 14.65; Zn92 0.74 8.17 15.41; Zn94 0.81 4.79 15.44; Zn99 -1.83 3.25 15.32; Zn102 -2.03 6.41 15.31; O103 -0.49 8.99 16.87; O106 -1.65 6.46 17.27; H112 -1.24 7.33 17.41; N115 -0.01 4.57 17.28; N116 -0.95 3.45 17.27; H117 -0.83 5.65 17.37; H118 0.61 4.43 18.08; H119 -1.60 3.56 18.05; H120 -0.46 2.57 17.42", "the path's end": "O80 1.76 6.50 15.02; O82 1.73 3.22 14.77; O83 1.85 9.78 14.98; O84 -3.93 6.37 14.88; O85 -1.02 7.93 14.59; O90 -1.02 4.87 14.65; Zn92 0.75 8.17 15.40; Zn94 0.80 4.79 15.47; Zn99 -1.83 3.25 15.34; Zn102 -2.04 6.41 15.28; O103 -0.49 8.98 16.87; O106 -1.66 6.52 17.27; H112 -1.23 7.40 17.38; N115 0.00 4.56 17.30; N116 -0.96 3.45 17.27; H117 -0.90 5.77 17.39; H118 0.64 4.38 18.07; H119 -1.61 3.57 18.05; H120 -0.48 2.56 17.43"}, "notes_on_the_results": {"doubts": ["The old group bridged, but at the path's end N115 has no bond to Zn92 and Zn102. "]}, "run_times": ["search for the step's paths with the learned potential PET-MAD and D3(BJ) (120 atoms): 5,478 s on 16 vCPUs (Intel Xeon).", "first guesses at the step's saddles with the learned potential PET-MAD and D3(BJ) (120 atoms): 295 s on 16 vCPUs (Intel Xeon).", "searches for saddles and their ends with a learned potential, and not DFT, 3 runs (120 atoms): 17 to 805 s each on one shared H100.", "turning groups about their bonds, with no energies: 2 s on 4 vCPUs (AMD EPYC).", "relaxations with a learned potential, and not DFT, 2 runs (117 to 120 atoms): 20 to 32 s each on one shared H100.", "checks of the proposed structures with the learned potential PET-MAD and D3(BJ), 2 runs (120 atoms): 41 to 251 s each on 8 vCPUs (AMD EPYC, Intel Xeon).", "r²SCAN+rVV10 relaxation in our DFT code, with the learned potential PET-MAD choosing the steps, 13 runs (114 to 120 atoms): 42 to 217 s each on 16 vCPUs (AMD EPYC, AMD EPYC 9755, Intel Xeon).", "r²SCAN+rVV10 single point in our DFT code, with a search for lower electronic states, 19 runs (114 to 120 atoms): 37 to 219 s each on 16 vCPUs (AMD EPYC, AMD EPYC 9755, Intel Xeon, Intel Xeon 6975P-C, Intel Xeon Platinum 8488C).", "r²SCAN+rVV10 relaxation of a molecule in our DFT code, with the learned potential PET-MAD choosing the steps, 3 runs (3 to 6 atoms): 18 to 28 s each on 8 vCPUs (AMD EPYC, AMD EPYC 9755, Intel Xeon).", "r²SCAN+rVV10 single point of a molecule in our DFT code, with a search for lower electronic states, 3 runs (3 to 6 atoms): 15 to 29 s each on 8 vCPUs (AMD EPYC, AMD EPYC 9755).", "r²SCAN+rVV10 search for saddles and their ends in our DFT code, with the learned potential PET-MAD choosing the steps, 2 runs (120 atoms): 347 to 1,880 s each on 16 vCPUs (AMD EPYC 9755, Intel Xeon).", "search for the lowest product with the learned potential PET-MAD and D3(BJ) (120 atoms): 452 s on 16 vCPUs (AMD EPYC).", "rev-vdW-DF2 single point in our DFT code, with a search for lower electronic states, 2 runs (114 to 117 atoms): 63 s each on 16 vCPUs (AMD EPYC 9755, Intel Xeon).", "RPBE single point in our DFT code, with a search for lower electronic states, 2 runs (114 to 117 atoms): 35 to 38 s each on 16 vCPUs (AMD EPYC, AMD EPYC 9755).", "HSE06-D3(BJ) single point in our DFT code, with a search for lower electronic states, 2 runs (114 to 117 atoms): 13 to 16 s each on one H100.", "ωB97M-V single point in our DFT code, with a search for lower electronic states, 2 runs (114 to 117 atoms): 23 to 28 s each on one H100.", "rev-vdW-DF2 single point of a molecule in our DFT code, with a search for lower electronic states, 3 runs (3 to 6 atoms): 17 to 25 s each on 8 vCPUs (AMD EPYC, AMD EPYC 9755).", "RPBE single point of a molecule in our DFT code, with a search for lower electronic states, 3 runs (3 to 6 atoms): 8 to 12 s each on 8 vCPUs (AMD EPYC, AMD EPYC 9755).", "HSE06-D3(BJ) single point of a molecule in our DFT code, with a search for lower electronic states, 3 runs (3 to 6 atoms): 12 to 21 s each on 8 vCPUs (AMD EPYC, AMD EPYC 9755).", "ωB97M-V single point of a molecule in our DFT code, with a search for lower electronic states, 3 runs (3 to 6 atoms): 58 to 75 s each on 8 vCPUs (AMD EPYC, AMD EPYC 9755).", "rev-vdW-DF2 single points on 5 structures in our DFT code, with a search for lower electronic states, 2 runs (120 atoms): 362 to 379 s each on 16 vCPUs (AMD EPYC 9755).", "RPBE single points on 5 structures in our DFT code, with a search for lower electronic states, 2 runs (120 atoms): 248 to 265 s each on 16 vCPUs (AMD EPYC 9755).", "HSE06-D3(BJ) single points on 5 structures in our DFT code, with a search for lower electronic states, 2 runs (120 atoms): 65 to 73 s each on one H100.", "ωB97M-V single points on 5 structures in our DFT code, with a search for lower electronic states, 2 runs (120 atoms): 114 to 121 s each on one H100.", "r²SCAN+rVV10 force constants by finite differences in our DFT code, 10 runs (114 to 120 atoms): 726 to 1,750 s each on 16 vCPUs (AMD EPYC 9755, Intel Xeon 6975P-C).", "r²SCAN+rVV10 force constants by finite differences in our DFT code, 3 runs (3 to 6 atoms): 39 to 88 s each on 8 vCPUs (AMD EPYC, AMD EPYC 9755, Intel Xeon).", "search for paths from the adsorbed complex with the learned potential PET-MAD and D3(BJ) (120 atoms): 4,524 s on 8 vCPUs (AMD EPYC 9755).", "r²SCAN+rVV10 search for a saddle in our DFT code, with the learned potential PET-MAD choosing the steps (120 atoms): 154 s on 16 vCPUs (AMD EPYC 9755)."]}